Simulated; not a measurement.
{"property": "hyperfine couplings of a paramagnetic defect, as ESR and ENDOR would see them", "host": "β-Ga₂O₃", "formula": "Ga2O3", "defect": "Ca on a site of Ga next to Li on a site of Ga", "symbol": "Ca_Ga–Li_Ga", "charge": -2, "spin_S": "1/2", "lies_on": "site 1 of Ga's 2 kinds (4 O at a mean 1.84 Å in the crystal) and site 2 of Ga's 2 kinds (6 O at a mean 2.00 Å in the crystal)", "method": "Every coupling is calculated by DFT, and not measured, in the plane-wave PAW program VASP 6.6.1 (a patched build), with the tensors as in Szász, Hornos, Marsman and Gali (Phys. Rev. B 88, 075202). Each is under its method's name: the screened hybrid HSE06; DD-PBE0, an unscreened hybrid with a share of 1/ε∞ = 0.265 of exact exchange (with ε∞ from r²SCAN in our DFT code); the meta-GGA r²SCAN; or the GGA PBEsol. With less exact exchange a trapped carrier tends to spread further. The cell has 170 sites, on r²SCAN's lattice from our DFT code, with the Γ point alone, a cutoff of 435 eV and the PAW files Ca_sv_GW, Ga_d_GW, Li_sv_GW and O. The starting structure and the spin came from an earlier search over sites, shapes and spins, in r²SCAN and HSE06 in our DFT code. HSE06 relaxed it at that spin, aiming at forces under 0.05 eV/Å. Each method was then made self-consistent at that one structure and spin, from HSE06's orbitals. The contact term includes VASP's perturbative term for the core's polarisation at O, which VASP finds with a GGA's potential in every method. It leaves out the frozen core's polarisation at Ca and Ga. The calculation is scalar-relativistic, with no spin–orbit coupling, and so has no g shift and no orbital term. It has no vibrations either. Nuclear spins, moments and abundances are from EasySpin's table, after Stone (IAEA INDC(NDS)-0658 and 0650).", "lab_check": "For nuclei other than transition-metal guests' own, the method passed its check against 73 measured couplings of 45 centres: HSE06's median error in a coupling's size was 7%, with 65 within 30%. DD-PBE0's was 7%, r²SCAN's 10% and PBEsol's 19%. HSE06's median error in 16 measured quadrupole couplings' sizes was 8%, and 58 of 71 centres had the point group of their source's model. Signs weren't checked, and many of the measured values were read from abstracts or from others' tables. Another 8 measured centres have no finished calculation.", "known_error": "In tests in HSE06 on a few centres, the largest coupling of the atom with the most spin changed by up to 7% in a cell twice as large (5 centres, in SiC, AlN, Si₃N₄ and HfO₂), by up to 3% with a higher cutoff and finer grids (9 centres), and by under 1% when relaxed further (10). In the first two of those tests, weaker couplings changed by up to 11% and 6%. All of those were at the Γ point. For five more centres in smaller cells of InGaZnO₄, In₂O₃ and ZnO, three of them at a mean-value point, the higher cutoff and finer grids changed none by over 4%. In narrower gaps the spin reaches further, and the errors are larger: for Se⁺ in Si, in PBEsol, 512 sites on a mesh changed the nearest Si's coupling by about 20%, and a weaker one by over a factor of two. Each PAW file was tested on a few small radicals or free ions, against all-electron X2C in PySCF in the same functional, with the coupling's operator by our own code. Each isotope below has VASP's error in a for the worst test with s-like spin, and for the worst with pure p or d spin, whose a comes from polarisation alone, where there was such a test. Those errors are percentages of the all-electron HSE06 value, and a positive one lies on the side away from zero. With p or d spin, much of r²SCAN's and PBEsol's difference from HSE06 in a is this error in the core's treatment, so b and the atoms' spins compare the functionals more fairly. The field gradients weren't tested in that way. Quadrupole couplings of B, Zn, Ga, Ge and In may be somewhat off. Searching 61 defects again, with three times the random moves, found a lower state at 7 of their 183 stable charges (4%).", "definitions": "Couplings are for H = S·A·I, with the state's whole spin S, and include the sign of the isotope's magnetic moment. The isotropic part a is the contact term. The axial part b is half of the dipolar principal value of largest size, so an axial tensor has a + 2b along its axis and a − b across it. At g = 2, 28.0 MHz splits a line by 1 mT. Vzz is the electric field gradient's principal value of largest size, and η is |Vxx − Vyy|/|Vzz|. In the methods other than HSE06, b and Vzz are from the principal values whose axes lie nearest to HSE06's. An atom's spin is the net spin, in electrons, of all the space that is nearer to it than to any other atom, so a vacancy's is shared among its neighbours. The parts by angular momentum are those within its PAW sphere, which misses much of a diffuse orbital and can take in some of a neighbour's. Places are in Å from the defect's middle. They and the axes are in the Cartesian frame of the primitive cell below. A small v is a vacancy.", "notes": ["The quadrupole coupling of Li may be somewhat too large. "], "structure_in_HSE06": {"in_words": "One Ca lies on a 6-fold site of Ga, with 6 O at 2.15 to 2.36 Å. One Li lies on a 4-fold site of Ga, with 4 O at 1.84 to 1.95 Å. Those two atoms are 3.35 Å apart.", "atoms_as_element_x_y_z_spin": ["Ca 0.08 -0.75 1.49 0.00", "Li -0.08 0.75 -1.49 0.00", "O -1.09 2.29 -1.53 0.05", "O -1.06 -0.82 -1.41 0.01", "O 1.40 0.75 -2.62 0.00", "O 0.45 1.17 0.34 0.90", "O -2.07 -0.77 1.35 0.00", "O 0.57 -2.58 0.40 0.00", "O 2.13 -0.75 2.47 0.00", "O -0.05 0.92 3.16 0.00", "O -0.04 -2.43 3.15 0.00"]}, "spin_on_all_atoms_by_element": {"HSE06": {"Ca": 0.0, "Ga": -0.01, "Li": 0.0, "O": 1.01}, "DD-PBE0": {"Ca": 0.0, "Ga": -0.01, "Li": 0.0, "O": 1.01}, "r²SCAN": {"Ca": 0.0, "Ga": -0.01, "Li": 0.0, "O": 1.01}, "PBEsol": {"Ca": 0.0, "Ga": -0.01, "Li": 0.0, "O": 1.01}}, "isotopes": {"⁷Li": {"I": "3/2", "γ/2π_MHz/T": 16.548, "Q_barn": -0.04, "natural_abundance_percent": 92.41, "tests_on_radicals": {"with s-like spin": {"all_electron_a_in_HSE06_MHz": 385, "VASP's_error_percent": {"HSE06": -5, "r²SCAN": -7, "PBEsol": -4}}}}, "⁴³Ca": {"I": "7/2", "γ/2π_MHz/T": -2.869, "Q_barn": -0.0408, "natural_abundance_percent": 0.135, "tests_on_radicals": {"with s-like spin": {"all_electron_a_in_HSE06_MHz": -299, "VASP's_error_percent": {"HSE06": 2, "r²SCAN": 3, "PBEsol": 3}}, "VASP's_error_in_b_in_HSE06_percent": -3}}, "¹⁷O": {"I": "5/2", "γ/2π_MHz/T": -5.774, "Q_barn": -0.0256, "natural_abundance_percent": 0.038, "tests_on_radicals": {"with s-like spin": {"all_electron_a_in_HSE06_MHz": -275, "VASP's_error_percent": {"HSE06": 3, "r²SCAN": 15, "PBEsol": 6}}, "with pure p spin": {"all_electron_a_in_HSE06_MHz": -58.8, "VASP's_error_percent": {"HSE06": 5, "r²SCAN": 69, "PBEsol": 19}}, "VASP's_error_in_b_in_HSE06_percent": 2}}, "⁶⁹Ga": {"I": "3/2", "γ/2π_MHz/T": 10.248, "Q_barn": 0.171, "natural_abundance_percent": 60.108, "tests_on_radicals": {"with s-like spin": {"all_electron_a_in_HSE06_MHz": 1783, "VASP's_error_percent": {"HSE06": -1, "r²SCAN": -3, "PBEsol": 0}}, "with pure p spin": {"all_electron_a_in_HSE06_MHz": -310, "VASP's_error_percent": {"HSE06": 22, "r²SCAN": 31, "PBEsol": 5}}, "VASP's_error_in_b_in_HSE06_percent": -2}}}, "about_the_shells": "No symmetry was imposed on the runs. The approximate point group has those of the crystal's operations that keep the nearby atoms within 0.07 Å (0.2 Å in a flexible network, if its bonds match), and the main spins and their couplings within 15%, in HSE06 or on a mesh if one was run. Spins and tensors are averaged over it, since the supercell and its k-point often have less symmetry than the defect. Where they split like nuclei by more than that, the group found is too low. A shell is the nuclei of one element that lie about as far from the defect's middle and whose principal values match within about 5% of the largest, by symmetry or by chance. Its values are their mean, and its place, neighbours and axis are those of one of them. Only the defect's own atoms, those with the most spin and the most strongly coupled are given, and none that lies nearly as close to the defect's image in the next cell. The values are for one frozen structure, whose spin can be gathered on fewer atoms than ESR finds. A real centre that hops or tunnels between like distortions shows their average, and one on another of the host's sites may differ.", "approximate_point_group": "C1", "shells": [{"nucleus": "⁷Li", "count": 1, "role": "the defect's own", "place_Å": "-0.08 0.75 -1.49", "from_the_nearest_atom_with_the_most_spin_Å": 1.95, "neighbours": "4 O at 1.84 to 1.95 Å", "spin_on_each_atom": {"HSE06": 0.001, "DD-PBE0": 0.001, "r²SCAN": -0.001, "PBEsol": -0.001}, "isotropic_a_MHz": {"HSE06": -1.99, "DD-PBE0": -1.9, "PBEsol": -2.66}, "axial_b_MHz": {"HSE06": 3.36, "DD-PBE0": 3.39, "r²SCAN": 3.03, "PBEsol": 2.4}, "principal_values_in_HSE06_MHz": [-5.68, -5.01, 4.73], "axis_of_b_in_HSE06": "0.18 0.23 0.96", "quadrupole_coupling_eQVzz/h_MHz": {"HSE06": -0.18, "DD-PBE0": -0.18, "r²SCAN": -0.17, "PBEsol": -0.13}}, {"nucleus": "⁴³Ca", "count": 1, "role": "the defect's own", "place_Å": "0.08 -0.75 1.49", "from_the_nearest_atom_with_the_most_spin_Å": 2.28, "neighbours": "6 O at 2.15 to 2.36 Å", "spin_on_each_atom": {"HSE06": -0.002, "DD-PBE0": -0.002, "r²SCAN": -0.002, "PBEsol": -0.001}, "spin_in_its_sphere_in_HSE06": {"s": -0.002, "d": -0.002}, "isotropic_a_MHz": {"HSE06": 3.76, "DD-PBE0": 3.78, "r²SCAN": 4.02, "PBEsol": 3.1}, "axial_b_MHz": {"HSE06": 0.14, "DD-PBE0": 0.14, "r²SCAN": 0.12, "PBEsol": 0.13}, "principal_values_in_HSE06_MHz": [4.04, 3.74, 3.5], "quadrupole_coupling_eQVzz/h_MHz": {"HSE06": -3.58, "DD-PBE0": -3.59, "r²SCAN": -3.56, "PBEsol": -3.41}, "η_in_HSE06": 0.23}, {"nucleus": "¹⁷O", "count": 1, "role": "the one with the most spin in HSE06", "place_Å": "0.45 1.17 0.34", "neighbours": "1 Ga at 1.93 Å, 1 Li at 1.95 Å and 1 Ca at 2.28 Å", "spin_on_each_atom": {"HSE06": 0.901, "DD-PBE0": 0.907, "r²SCAN": 0.838, "PBEsol": 0.703}, "spin_in_its_sphere_in_HSE06": {"s": 0.012, "p": 0.703}, "isotropic_a_MHz": {"HSE06": -41.3, "DD-PBE0": -42.4, "r²SCAN": -92.6, "PBEsol": -23.1}, "core's_part_of_a_in_HSE06_MHz": 111, "axial_b_MHz": {"HSE06": -131, "DD-PBE0": -132, "r²SCAN": -124, "PBEsol": -102}, "principal_values_in_HSE06_MHz": [-304, 91.3, 88.6], "axis_of_b_in_HSE06": "0.97 -0.08 0.23", "quadrupole_coupling_eQVzz/h_MHz": {"HSE06": -15.7, "DD-PBE0": -15.8, "r²SCAN": -14.5, "PBEsol": -11.5}, "η_in_HSE06": 0.39}, {"nucleus": "⁶⁹Ga", "count": 1, "place_Å": "0.06 2.40 1.77", "from_the_nearest_atom_with_the_most_spin_Å": 1.93, "neighbours": "6 O at 1.93 to 2.03 Å", "spin_on_each_atom": {"HSE06": -0.006, "DD-PBE0": -0.006, "r²SCAN": -0.007, "PBEsol": -0.005}, "spin_in_its_sphere_in_HSE06": {"s": -0.005, "p": -0.008, "d": 0.002}, "isotropic_a_MHz": {"HSE06": -85.1, "DD-PBE0": -84.6, "r²SCAN": -87.2, "PBEsol": -85.1}, "axial_b_MHz": {"HSE06": -0.82, "DD-PBE0": -0.84, "r²SCAN": -0.98, "PBEsol": -0.73}, "principal_values_in_HSE06_MHz": [-86.7, -85.0, -83.5], "quadrupole_coupling_eQVzz/h_MHz": {"HSE06": 9.72, "DD-PBE0": 9.7, "r²SCAN": 10.1, "PBEsol": 11.2}, "η_in_HSE06": 0.42}, {"nucleus": "¹⁷O", "count": 1, "place_Å": "-1.09 2.29 -1.53", "from_the_nearest_atom_with_the_most_spin_Å": 2.66, "neighbours": "2 Ga at 1.78 to 1.84 Å and 1 Li at 1.84 Å", "spin_on_each_atom": {"HSE06": 0.05, "DD-PBE0": 0.046, "r²SCAN": 0.09, "PBEsol": 0.155}, "spin_in_its_sphere_in_HSE06": {"s": 0.002, "p": 0.044}, "isotropic_a_MHz": {"HSE06": -11.5, "DD-PBE0": -11.5, "r²SCAN": -17.8, "PBEsol": -12.5}, "core's_part_of_a_in_HSE06_MHz": 7.27, "axial_b_MHz": {"HSE06": -8.93, "DD-PBE0": -8.34, "r²SCAN": -15.1, "PBEsol": -24.1}, "principal_values_in_HSE06_MHz": [-29.3, -2.6, -2.53], "axis_of_b_in_HSE06": "0.28 -0.45 0.85", "quadrupole_coupling_eQVzz/h_MHz": {"HSE06": -5.64, "DD-PBE0": -5.67, "r²SCAN": -5.14, "PBEsol": -4.58}, "η_in_HSE06": 0.63}, {"nucleus": "¹⁷O", "count": 1, "place_Å": "-1.86 2.27 1.38", "from_the_nearest_atom_with_the_most_spin_Å": 2.76, "neighbours": "3 Ga at 1.84 to 1.96 Å", "spin_on_each_atom": {"HSE06": 0.016, "DD-PBE0": 0.016, "r²SCAN": 0.017, "PBEsol": 0.016}, "spin_in_its_sphere_in_HSE06": {"s": 0.001, "p": 0.015}, "isotropic_a_MHz": {"HSE06": -3.81, "DD-PBE0": -4.03, "r²SCAN": -2.75, "PBEsol": 0.06}, "core's_part_of_a_in_HSE06_MHz": 2.45, "axial_b_MHz": {"HSE06": -3.39, "DD-PBE0": -3.34, "r²SCAN": -3.59, "PBEsol": -3.06}, "principal_values_in_HSE06_MHz": [-10.6, -0.48, -0.37], "axis_of_b_in_HSE06": "0.78 -0.40 -0.47", "quadrupole_coupling_eQVzz/h_MHz": {"HSE06": 7.01, "DD-PBE0": 7.0, "r²SCAN": 6.86, "PBEsol": 6.91}, "η_in_HSE06": 0.08}, {"nucleus": "⁶⁹Ga", "count": 1, "place_Å": "-0.06 3.71 -1.20", "from_the_nearest_atom_with_the_most_spin_Å": 3.01, "neighbours": "4 O at 1.78 to 1.89 Å", "spin_on_each_atom": {"HSE06": -0.001, "DD-PBE0": -0.001, "r²SCAN": -0.002, "PBEsol": -0.001}, "spin_in_its_sphere_in_HSE06": {"p": -0.001}, "isotropic_a_MHz": {"HSE06": -7.42, "DD-PBE0": -6.95, "r²SCAN": -15.0, "PBEsol": -23.0}, "axial_b_MHz": {"HSE06": 0.55, "DD-PBE0": 0.55, "r²SCAN": 0.59, "PBEsol": 0.65}, "principal_values_in_HSE06_MHz": [-7.98, -7.95, -6.33], "axis_of_b_in_HSE06": "-0.19 0.77 -0.61", "quadrupole_coupling_eQVzz/h_MHz": {"HSE06": 25.5, "DD-PBE0": 25.6, "r²SCAN": 24.4, "PBEsol": 23.6}, "η_in_HSE06": 0.93}, {"nucleus": "⁶⁹Ga", "count": 1, "place_Å": "-2.90 2.27 -1.83", "from_the_nearest_atom_with_the_most_spin_Å": 4.14, "neighbours": "6 O at 1.84 to 2.12 Å", "spin_on_each_atom": {"HSE06": 0.0, "DD-PBE0": 0.0, "r²SCAN": 0.0, "PBEsol": 0.001}, "spin_in_its_sphere_in_HSE06": {"d": 0.001}, "isotropic_a_MHz": {"HSE06": -6.64, "DD-PBE0": -6.31, "r²SCAN": -12.3, "PBEsol": -16.3}, "axial_b_MHz": {"HSE06": 0.54, "DD-PBE0": 0.5, "r²SCAN": 0.85, "PBEsol": 1.23}, "principal_values_in_HSE06_MHz": [-7.44, -6.92, -5.56], "axis_of_b_in_HSE06": "0.99 0.09 -0.10", "quadrupole_coupling_eQVzz/h_MHz": {"HSE06": -26.5, "DD-PBE0": -26.7, "r²SCAN": -25.1, "PBEsol": -24.0}, "η_in_HSE06": 0.65}], "agreement_between_methods": {"about": "Each is against HSE06. The overlap is 1 − Σ|s − s′|/Σ(|s| + |s′|) over all atoms, and is 1 where their spins are the same. The counts and the mean are over the shells above that have a principal value of 5 MHz or more in HSE06, and the mean is of the changes' sizes, in the principal value whose axis lies nearest to that of HSE06's largest. DD-PBE0 has nearly HSE06's share of exact exchange in this host, so their agreement is little test.", "DD-PBE0": {"overlap_of_the_atoms'_spins": 0.99, "shells_with_the_same_sign_of_a": "7 of 7", "same_strongest_shell": true, "mean_change_in_the_largest_principal_value_percent": 3}, "r²SCAN": {"overlap_of_the_atoms'_spins": 0.93, "shells_with_the_same_sign_of_a": "6 of 6", "same_strongest_shell": true, "mean_change_in_the_largest_principal_value_percent": 44}, "PBEsol": {"overlap_of_the_atoms'_spins": 0.81, "shells_with_the_same_sign_of_a": "6 of 7", "same_strongest_shell": true, "mean_change_in_the_largest_principal_value_percent": 75}}, "host_crystal": {"space_group": "C2/m", "primitive_cell_Å": ["0.0000 3.0398 0.0000", "-1.3888 0.0000 5.6410", "6.1283 -1.5199 0.0022"], "supercell_matrix": [[-2, -2, -1], [-4, 1, 0], [1, -1, -2]], "nearest_image_Å": 12.6}, "run_times": ["a rough start in PBEsol or PBEsol+U, an HSE06 relaxation, and the couplings in HSE06 and then in the three other methods, in VASP (170 atoms): 4,700 s on 32 vCPUs (Intel Xeon)."]}